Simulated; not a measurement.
{"formula": "Mg2Rh2Ga", "space_group": "P4/mbm", "property": "plasma frequency and Fermi velocity", "method": {"name": "r²SCAN", "program": "The DFT code and BoltzTraP2 26.3.1", "known_error": "In our tests on 28 metals, its plasma frequencies missed the measured ones by 13% in the median and were mostly too high, most of all in the magnets Fe and FeSn, at 1.7 and 2.6 times the measured."}, "notes": ["BoltzTraP2 interpolated the bands from 135 irreducible k-points. The sums over the Fermi surface are at 300 K, without spin–orbit coupling. The plasma frequency is Drude's, unscreened. All electrons are taken to have one mean free path λ, which isn't calculated. Correlations that make electrons heavier are left out."], "structure": {"cell": {"a": 6.325, "c": 4.092}, "sites": [["Mg", "4g", 0.1631, 0.6631, 0], ["Rh", "4h", 0.3556, 0.8556, 0.5], ["Ga", "2b", 0, 0, 0.5]], "relaxed_in": "r²SCAN", "starting_structure": "a calculated one from the Open Quantum Materials Database"}, "values": {"plasma_frequency_eV": 4.36, "rms_fermi_velocity_1e5_m_per_s": 7.08, "resistivity_times_mean_free_path_1e-16_ohm_m2": 20.7, "lowest_plasma_frequency_eV": 2.87, "highest_plasma_frequency_eV": 6.38, "resistivity_times_mean_free_path_along_best_axis_1e-16_ohm_m2": 10.5, "resistivity_times_mean_free_path_along_worst_axis_1e-16_ohm_m2": 39.9}, "ground_state": {"method": "r²SCAN", "program": "dft", "energy_above_hull_meV_per_atom": 5, "magnetic_order": "none"}, "notes_on_the_results": {"notes": ["The plasma frequency is 2.87 eV in the ab plane and 6.38 along c, with a root mean square of 4.36. On their own k-mesh, these sums have 0.24 states per eV and atom at the Fermi level.", "The resistivity times λ is 39.9 × 10⁻¹⁶ Ω m² in the ab plane and 10.5 along c, with a harmonic mean of 20.7."]}, "run_times": {"this_property": ["r²SCAN single point with band energies (10 atoms, 300 k-points, bands at 58 k-points): 18 s on 4 vCPUs (AMD EPYC).", "r²SCAN single point with band energies, 2 runs (10 atoms, 300 k-points): 10 s (bands at 135 k-points) and 10 s (bands at 320 k-points) on 16 vCPUs (AMD EPYC).", "BoltzTraP2, band interpolation and Boltzmann transport, 2 runs (10 atoms, 5 bands): 5 s (58 irreducible k-points) and 6 s (135 irreducible k-points) on 4 vCPUs (AMD EPYC).", "Together these used 7.3 vCPU-minutes."]}}